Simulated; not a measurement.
{"property": "binding energies and charge levels of a defect pair", "host": "bulk 2H-MoS₂", "formula": "MoS2", "space_group": "P6_3/mmc", "defect": "Cl on a site of S next to Ta on a site of Mo", "symbol": "Cl_S–Ta_Mo", "method": "The defects' values and the gaps are calculated by DFT, and not measured. The main ones are the hybrid HSE06's, with r²SCAN's beside them where those were obtained. The program is the DFT code, a plane-wave PAW code, at 420 eV, with one mean-value k-point in each supercell. In every functional the cell is held at the measured lattice, and the host's sites and the distances between them are r²SCAN's. At each charge r²SCAN relaxed many starts in the small cell (sites, bonds made or broken, spins and random moves), and the best of those in the main cell. HSE06 then relaxed the best few at the charges that might be stable, with further starts where a carrier might settle on one atom. Charged cells have Kumagai and Oba's correction (Phys. Rev. B 89, 195205), by our own code, with the static permittivity. Band edges are the perfect crystal's in the same functional, a hybrid's from a coarse mesh plus r²SCAN's change to a fine one, and they aren't shifted to the measured gap. As a check of the size, r²SCAN's lowest structures were relaxed again in the large cell. There is no spin–orbit coupling, dispersion term or vibrational energy. Each run's spin is collinear and fixed. Open shells with no net spin were tried only on dangling bonds in a covalent crystal, or where some moments had turned over by themselves. Holes on separate anions were mostly tried only with parallel spins, so their net spin is undecided.", "known_error": "Against 60 measured levels of pairs, most of them in Si and none a deep one in an oxide, this method's HSE06 missed by 0.09 eV on average and by at most 0.42, so close levels or spins may be in the wrong order, and 14 of the 60 came out metastable or at or beyond a band's edge. Against 18 measured binding energies HSE06 missed by 0.21 eV on average and by at most 0.74, nearly always binding too strongly. Other functionals' values weren't checked against measurements. Levels in wide-gap oxides and nitrides are probably less sure, since they move with the share of exact exchange. The large cell moved about 95% of r²SCAN's levels and bindings by 0.09 eV or less, though it tends to move a layered host's further. Searching 61 defects again, with three times the random moves, found a lower state in HSE06 for 5 of them, by 0.2 to 0.5 eV, and at 7 of 183 stable charges.", "definitions": "The two parts are nearest neighbours of their kinds of site, and an interstitial lies beside its partner or on an atom beside it. A binding energy is the separate parts' energy less the pair's, so it's positive where they attract. At a fixed charge the parts share it in the cheapest way that their counted states allow, which may leave a hole (h⁺) or an electron (e⁻) to the crystal. At a given Fermi level each has its own stable charge, and electrons come and go at that level. A neutral defect is the lowest of its neutral state and its charged ones with their carriers given to the crystal, at the band's edge or self-trapped. Each charge has the lowest sites, shape and spin that were found for it, so a level may join states on unlike sites. Levels are thermodynamic. Stable charges, structures and unlabelled values are HSE06's. A level at or just beyond an edge is of a localised state, and may lie inside the real gap, above all where HSE06's is too narrow. Another functional's values are for the same charges, from its own valence band, and may lie outside its own gap. They're left out where no such state was obtained in it, or its lowest isn't counted. A state isn't counted if a carrier has over 30% of its weight spread on the far half of the atoms, so shallow, hydrogen-like levels are missing, and such a donor or acceptor shows as charged across the gap. Nor is one in which the host breaks down at an extreme charge, by joining its anions with more holes than the parts bring or by further atoms leaving their sites, though most that have a milder charge's shape do count, as do most pairs with v_O at +2. Such states weren't searched in full. A state's energy is its cell's less the perfect cell's, with its electrons exchanged at the valence band's top and no reservoir for its atoms. Its nearest atoms are in Å from its middle. An atom's moment is the spin in its share of the cell, which can be a neighbour's dangling bond's. A small v is a vacancy.", "notes_with_values_in_HSE06_unless_they_name_another_method": ["Some of these results are doubtful; see the notes after them."], "band_gap_eV": {"HSE06": 1.44, "r2SCAN": 1.0}, "binding_energies": {"at_fixed_charge": [{"reaction": "Cl_S(+1) + Ta_Mo(-1) → Cl_S–Ta_Mo(0)", "binding_eV": {"HSE06": 0.68, "r2SCAN": 0.64, "r2SCAN_in_the_large_cell": 0.59}}, {"reaction": "Cl_S(0) + Ta_Mo(-1) → Cl_S–Ta_Mo(-1)", "binding_eV": {"HSE06": 0.2, "r2SCAN": 0.22, "r2SCAN_in_the_large_cell": 0.21}}], "by_fermi_level_in_HSE06": [{"fermi_level": "the valence band's top", "reaction": "Cl_S(+1) + Ta_Mo(-1) → Cl_S–Ta_Mo(0)", "binding_eV": {"HSE06": 0.68}}, {"fermi_level": "mid-gap", "reaction": "Cl_S(+1) + Ta_Mo(-1) → Cl_S–Ta_Mo(0)", "binding_eV": {"HSE06": 0.68}}, {"fermi_level": "the conduction band's bottom", "reaction": "Cl_S(0) + Ta_Mo(-1) → Cl_S–Ta_Mo(-1)", "binding_eV": {"HSE06": 0.2}}], "between_neutral_defects_in_HSE06": {"binding_eV": {"HSE06": 1.57}, "with_their_carriers_in_the_crystal": ["Ta_Mo(-1)"]}, "further_apart_in_r2SCAN": {"charge": 0, "about": "Some pairings beyond nearest neighbours, on the nearest pair's kinds of site, each relaxed once at its spin, with no search. A negative energy means that it's bound more strongly.", "pairings": [{"sites_apart_Å": 3.98, "energy_above_the_nearest_pair_eV": {"r2SCAN": 0.23}}, {"sites_apart_Å": 4.61, "energy_above_the_nearest_pair_eV": {"r2SCAN": 0.45}}, {"sites_apart_Å": 5.08, "energy_above_the_nearest_pair_eV": {"r2SCAN": 0.24}}, {"sites_apart_Å": 5.08, "energy_above_the_nearest_pair_eV": {"r2SCAN": 0.25}}, {"sites_apart_Å": 5.08, "energy_above_the_nearest_pair_eV": {"r2SCAN": 0.26}}]}}, "stable_charges_in_HSE06": [0, -1], "charge_transition_levels": [{"transition": "(0/-1)", "above_valence_band_eV": {"HSE06": 1.37, "r2SCAN": 1.11, "r2SCAN_in_the_large_cell": 1.09}, "below_conduction_band_in_HSE06_eV": 0.07}], "parts_alone": {"Cl_S": {"stable_charges_in_HSE06": [1, 0], "charge_transition_levels": [{"transition": "(+1/0)", "above_valence_band_eV": {"HSE06": 0.89, "r2SCAN": 0.69, "r2SCAN_in_the_large_cell": 0.71}, "below_conduction_band_in_HSE06_eV": 0.55}]}, "Ta_Mo": {"stable_charges_in_HSE06": [-1], "charge_transition_levels": []}}, "states": [{"method": "HSE06", "charge": 0, "stable_for_fermi_levels_eV": [0.0, 1.37], "net_spin_μB": 0, "structure": "One Ta lies on a 6-fold site of Mo, with 5 S at 2.41 to 2.43 Å and 1 Cl at 2.49 Å. One Cl lies on a 3-fold site of S, with 2 Mo at 2.46 Å, 1 Ta at 2.49 Å and 1 S at 3.13 Å. Those two atoms are 2.49 Å apart.", "energy_eV": {"HSE06": -5153.244}, "of_which_Kumagai_Oba_correction_eV": 0, "nearest_atoms": ["Ta 0.00 -0.94 0.81", "Cl 0.00 0.94 -0.81", "S 1.61 -1.85 2.37", "S -1.61 -1.85 2.37", "S 0.00 0.96 2.32", "S 1.62 -1.85 -0.75", "S -1.62 -1.85 -0.75", "Mo -1.62 1.86 0.79", "Mo 1.62 1.86 0.79", "Mo 1.59 -3.68 0.81", "Mo -1.59 -3.68 0.81", "S -1.60 3.68 -0.74", "S 1.60 3.68 -0.74", "Mo -3.19 -0.90 0.81", "Mo 3.19 -0.90 0.81", "S -3.19 0.92 -0.73", "S 3.19 0.92 -0.73"]}, {"method": "HSE06", "charge": -1, "stable_for_fermi_levels_eV": [1.37, 1.44], "net_spin_μB": 1, "structure": "One Cl lies on a 3-fold site of S, with 1 Ta at 2.50 Å, 2 Mo at 2.52 to 2.53 Å and 7 S at 3.15 to 3.24 Å. One Ta lies on a 6-fold site of Mo, with 5 S at 2.41 to 2.43 Å and 1 Cl at 2.50 Å. Those two atoms are 2.50 Å apart. Its largest moments, in μB, are 0.53 on Mo and 0.53 on Mo.", "energy_eV": {"HSE06": -5151.878}, "of_which_Kumagai_Oba_correction_eV": 0.112, "nearest_atoms": ["Cl 0.00 0.94 0.82", "Ta 0.00 -0.94 -0.82", "S 1.60 -1.85 -2.38", "S -1.60 -1.85 -2.38", "S 1.62 -1.86 0.73", "S -1.62 -1.86 0.73", "S 0.00 0.97 -2.32", "Mo -1.69 1.83 -0.83", "Mo 1.70 1.83 -0.84", "S -1.60 3.67 0.70", "S 1.61 3.67 0.70", "Mo 1.60 -3.69 -0.83", "Mo -1.59 -3.69 -0.83", "Mo -3.19 -0.92 -0.83", "Mo 3.20 -0.92 -0.83", "S -3.21 0.89 0.73", "S 3.22 0.89 0.73"]}], "search": {"charges_tried": [-2, -1, 0, 1, 2], "r2SCAN_relaxations_in_the_small_cell": 175, "r2SCAN_relaxations_in_the_main_cell": 5, "HSE06_relaxations": 2}, "host_crystal": {"lattice": "measured (Physical Review B 65, 0921051, 2002), with the atoms relaxed in r²SCAN", "primitive_cell_Å": ["3.1690 0.0000 0.0000", "-1.5845 2.7444 0.0000", "0.0000 0.0000 12.3240"], "atoms_Å": ["Mo 0.0000 1.8296 3.0810", "Mo 1.5845 0.9148 9.2430", "S 0.0000 1.8296 7.6898", "S 1.5845 0.9148 4.6342", "S 1.5845 0.9148 1.5278", "S 0.0000 1.8296 10.7962"], "static_permittivity_in_r2SCAN_xx_yy_zz": [14.9, 14.9, 6.0], "supercells": {"small": {"atoms": 72, "nearest_image_Å": 11}, "main": {"atoms": 120, "nearest_image_Å": 12.7, "matrix": [[4, 0, 0], [0, -1, -1], [3, 5, 0]], "k_point": [0.23, 0.27, 0.25]}, "large": {"atoms": 240, "nearest_image_Å": 17.6}}}, "notes_on_the_results": {"notes_with_values_in_HSE06_unless_they_name_another_method": ["Ta_Mo(0) has a state whose carrier is too diffuse for this cell (32% of it is on the far half of the atoms), which isn't counted. As the cell gives it, it would be stable by up to 0.09 eV, so a level near that band may be missing."]}, "run_times": ["search of many r²SCAN relaxations, four at a time, in the small cell, 9 runs (72 atoms): 702 to 1,439 s each on 16 vCPUs (AMD EPYC).", "r²SCAN relaxation, in the main cell, 12 runs: 53 to 122 s each on 8 vCPUs (AMD EPYC).", "HSE06 band edges, in the primitive cell (6 atoms): 14 s on 32 vCPUs (AMD EPYC).", "r²SCAN band edges, in the primitive cell, 2 runs (6 atoms): 10 s each on 32 vCPUs (AMD EPYC).", "HSE06 relaxation, in the main cell, 3 runs: 6 to 14 s each on one H100.", "r²SCAN relaxation, in the large cell: 50 s on 32 vCPUs (AMD EPYC).", "r²SCAN relaxation, in the large cell, 2 runs: 5 to 9 s each on one H100."]}